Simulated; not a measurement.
{"formula": "BaSrHfZrO6", "space_group": "P2_1", "property": "band gap under pressure", "method": {"name": "r²SCAN, from cells of slightly less and more volume with the shape and atoms relaxed, at 0 K", "program": "dft", "known_error": "In our tests of r²SCAN on nine mostly stiff crystals without moments, the gap's dE/d ln V was on average 1.0 eV from the measured one and its dE/dP 7 meV per GPa, though a soft crystal's error per GPa can be many times that."}, "notes": ["The slopes leave out spin–orbit coupling, which can change them.", "The remaining notes are on the crystal's structure and ground state.", "The gap in r²SCAN is typically 20 to 30% too narrow, by our tests."], "caution": "Some of these results are doubtful; see the notes after them.", "structure": {"cell": {"a": 5.881, "b": 5.869, "c": 8.274, "beta": 90.02}, "sites": [["Ba", "2a", 0.2453, 0, 0.0001], ["Sr", "2a", 0.2508, 0.9831, 0.4999], ["Hf", "2a", 0.2495, 0.4947, 0.2545], ["Zr", "2a", 0.2494, 0.4946, 0.7454], ["O", "2a", 0.0105, 0.7582, 0.7702], ["O", "2a", 0.0123, 0.7567, 0.2298], ["O", "2a", 0.186, 0.504, 0.4993], ["O", "2a", 0.293, 0.4949, 0.0012], ["O", "2a", 0.4876, 0.2353, 0.286], ["O", "2a", 0.4898, 0.2335, 0.714]], "relaxed_in": "r²SCAN", "starting_structure": "a calculated one from the Materials Project"}, "values": {"gap_slope_with_pressure_meV_per_GPa": 20.0, "gap_slope_with_log_volume_eV": -3.21, "least_direct_gap_slope_with_log_volume_eV": -3.45, "hydrostatic_bulk_modulus_GPa": 161}, "ground_state": {"method": "r²SCAN", "program": "dft", "energy_above_hull_meV_per_atom": 12, "band_gap_eV": 4.2, "band_gap_with_spin_orbit_eV": 4.17, "magnetic_order": "none"}, "notes_on_the_results": {"notes": ["With 2% less and more volume (steps of 0.02 in ln V), and the shape and atoms relaxed, the pressure changes by +3.35 and −3.08 GPa, which is a bulk modulus of 161 GPa. Each 1% of volume changes a by 0.30%, b by 0.35% and c by 0.35%, and the angles too.", "The r²SCAN gap changes by +64 meV when squeezed and by −64 meV when stretched, so dE/d ln V is −3.21 eV and dE/dP is 20.0 meV per GPa.", "The least direct gap changes by +68 meV when squeezed and by −70 meV when stretched, so its dE/d ln V is −3.45 eV and its dE/dP is 21.4 meV per GPa.", "Its elastic constants didn't settle whether the structure is mechanically stable, and these results are for it with its symmetry kept.", "The remaining notes are on the crystal's structure and ground state.", "An estimate puts this formula's other structure higher. It rests on a stored DFT result in the DFT code's r²SCAN+rVV10, shifted by a fit to the scale of the DFT code's r²SCAN. Only the shift depends on a structure that a learned potential relaxed."]}, "run_times": {"this_property": ["r²SCAN relaxation in a fixed cell, 9 runs (20 atoms, 150 k-points): from 22 s (1 step) to 77 s (9 steps) on 16 vCPUs (AMD EPYC), summing to 7.1 min.", "r²SCAN single point with band energies, 3 runs (20 atoms, 36 k-points, bands at 59 k-points): 17 to 18 s each on 16 vCPUs (AMD EPYC), summing to 53 s.", "Together these used 2.1 vCPU-hours."]}}